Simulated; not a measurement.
{"formula": "YPd2Au", "space_group": "P4/mmm", "property": "optical response and colour of a metal", "method": {"name": "r²SCAN", "program": "dft", "known_error": "In our tests on 21 metals, its reflectance near 633 nm missed the measured one by 4 percentage points in the median, but by 19 to 28 in copper, TiN and AuAl₂, and in an earlier test by 38 in VN."}, "notes": ["The spectrum is that of independent particles, without local fields or spin–orbit coupling. The free electrons' damping isn't calculated, but taken as 0.1 eV. The transitions between bands are smeared by 0.1 eV, and their lifetimes, which would smooth peaks and dips, are left out.", "A reflectance is a flat surface's at normal incidence, and the colour is that of its mirror reflection in daylight. They and ε are means over polarisations. The film is free-standing and has that mean ε, and the sunlight is AM1.5G. The sphere is far smaller than the wavelength, and a value for a range is a mean over photon energy. The dip is the lowest clear local minimum from 390 to 750 nm, and its place is only rough.", "r²SCAN puts the filled d bands of Au too high, so any transitions from them begin too low, in a true metal by some tenths of an eV.", "The lowest plasmon is taken as the first energy at which ε₁ rises through zero with an ε₂ under 2, or under 5 if that zero is sharp. The strongest peak of energy loss can lie far higher. Over 8 eV ε₁ often grazes zero, so the plasmon can be many eV wide, and another zero could have counted. Its energy hasn't been tested against measurement."], "values": {"unscreened_plasma_energy_of_free_electrons_eV": 3.32, "polarisation_of_plasmon_and_onset": "none, as they are those of the mean ε", "lowest_plasmon_eV": 8.55, "interband_onset_eV": null, "reflectance_percent": {"450 nm": 55, "550 nm": 52, "633 nm": 55, "650 nm": 57}, "permittivity_at_633_nm": {"ε1": 1.0, "ε2": 23}, "dip_in_reflectance": {"wavelength_nm": 520, "reflectance_percent": 51}, "interband_ε2": {"0.5 eV": 9.3, "0.75 eV": 20, "1 eV": 29, "1.25 eV": 34, "1.5 eV": 35, "2 eV": 22, "3 eV": 18, "5 eV": 8.5}, "colour_CIELAB": {"L*": 77, "a*": 3, "b*": -2, "C*": 4}, "sunlight_absorbed_by_an_opaque_piece_percent": 45, "daylight_through_a_10_nm_film_percent": 22, "width_of_hyperbolic_range_eV": 0.0, "absorption_of_a_small_sphere_in_water_um2_per_um3": {"400 to 700 nm": 12, "700 to 1350 nm": 3.4}, "mean_interband_ε2_from_800_to_2500_nm": 27}, "structure": {"cell": {"a": 4.21, "c": 4.018}, "sites": [["Y", "1a", 0, 0, 0], ["Pd", "2e", 0, 0.5, 0.5], ["Au", "1c", 0.5, 0.5, 0]], "relaxed_in": "r²SCAN", "starting_structure": "a calculated one from the Alexandria database"}, "ground_state": {"method": "r²SCAN", "program": "dft", "energy_above_hull_meV_per_atom": 10, "magnetic_order": "none"}, "notes_on_the_results": {"notes": ["The mean ε₁ first rises through zero at 0.51 eV, but with an ε₂ of 17 that is too damped to count as a plasmon. The lowest zero that is sharp, or has little loss, is the plasmon at 8.55 eV.", "Up to 8 eV, the mean ε₂ of the transitions between bands has a local peak of 37 at 1.4 eV. It is already over 1 at 0.3 eV, the lowest energy that is looked at, so no onset is given. A clear window, in which it stays under 1 just above the plasmon, is looked for only where the plasmon lies under 5 eV.", "At 633 nm, by axis, ε is 2.4 + 25i across c and −1.8 + 19i along c.", "The absorption of a small sphere of it in water has no strong, clear peak between 0.5 and 5 eV, but rises to 62 μm² per μm³ by 5 eV. The sphere's plasmon needs ε₁ near −3.5 and a small ε₂.", "From 1.61 eV to 2.01 eV, ε₁ is negative for one polarisation and positive for another, and that is the widest of several such stretches. But to count as hyperbolic it has to be larger in size than ε₂ in both, and no such range is 0.05 eV wide. Within that stretch it comes nearest at 1.82 eV, where ε is 3.6 + 28i across c and −3.3 + 26i along c."]}, "run_times": {"this_property": ["r²SCAN single point with independent-particle optics (4 atoms, 800 k-points, 200-point k-mesh for the optics, 71 bands, k·p interpolation between the k-points): 31 s on 4 vCPUs (AMD EPYC)."]}}